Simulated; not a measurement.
{"formula": "Tc8N", "space_group": "P-3m1", "property": "optical response and colour of a metal", "method": {"name": "r²SCAN", "program": "dft", "known_error": "In our tests on 21 metals, its reflectance near 633 nm missed the measured one by 4 percentage points in the median, but by 19 to 28 in copper, TiN and AuAl₂, and in an earlier test by 38 in VN."}, "notes": ["The spectrum is that of independent particles, without local fields or spin–orbit coupling. The free electrons' damping isn't calculated, but taken as 0.1 eV. The transitions between bands are smeared by 0.1 eV, and their lifetimes, which would smooth peaks and dips, are left out.", "A reflectance is a flat surface's at normal incidence, and the colour is that of its mirror reflection in daylight. They and ε are means over polarisations. The film is free-standing and has that mean ε, and the sunlight is AM1.5G. The sphere is far smaller than the wavelength, and a value for a range is a mean over photon energy. The dip is the lowest clear local minimum from 390 to 750 nm, and its place is only rough.", "The lowest plasmon is taken as the first energy at which ε₁ rises through zero with an ε₂ under 2, or under 5 if that zero is sharp. The strongest peak of energy loss can lie far higher. Over 8 eV ε₁ often grazes zero, so the plasmon can be many eV wide, and another zero could have counted. Its energy hasn't been tested against measurement."], "structure": {"cell": {"a": 5.599, "c": 4.418}, "sites": [["Tc", "2d", "1/3", "2/3", 0.2448], ["Tc", "6i", 0.1759, 0.8241, 0.7454], ["N", "1a", 0, 0, 0]], "relaxed_in": "r²SCAN", "starting_structure": "a guess, made by putting other elements into another crystal's structure, and relaxing or resizing it with learned potentials"}, "values": {"unscreened_plasma_energy_of_free_electrons_eV": 5.3, "least_unscreened_plasma_energy_over_polarisations_eV": 4.9, "polarisation_of_plasmon_and_onset": "along c", "lowest_plasmon_eV": 11.3, "interband_onset_eV": null, "reflectance_percent": {"450 nm": 65, "550 nm": 60, "633 nm": 60, "650 nm": 60}, "permittivity_at_633_nm": {"ε1": 6.5, "ε2": 34}, "dip_in_reflectance": {"wavelength_nm": 570, "reflectance_percent": 59}, "interband_ε2": {"0.5 eV": 140, "0.75 eV": 73, "1 eV": 50, "1.25 eV": 37, "1.5 eV": 34, "2 eV": 34, "3 eV": 39, "5 eV": 12}, "colour_CIELAB": {"L*": 82, "a*": 1, "b*": -4, "C*": 4}, "sunlight_absorbed_by_an_opaque_piece_percent": 34, "daylight_through_a_10_nm_film_percent": 11, "width_of_hyperbolic_range_eV": 0.0, "absorption_of_a_small_sphere_in_water_um2_per_um3": {"400 to 700 nm": 6.4, "700 to 1350 nm": 3.5}, "mean_interband_ε2_from_800_to_2500_nm": 59}, "ground_state": {"method": "r²SCAN", "program": "dft", "energy_above_hull_meV_per_atom": 12, "magnetic_order": "none"}, "notes_on_the_results": {"notes": ["The free electrons' plasma energy is 5.30 eV (4.9 across c and 6.0 along c). The plasmon is given for light polarised along c, where the crystal conducts best. That polarisation's ε₁ first rises through zero at 1.88 eV, but with an ε₂ of 34 that is too damped to count as a plasmon. The lowest zero that is sharp, or has little loss, is the plasmon at 11.30 eV.", "Up to 8 eV, the mean ε₂ of the transitions between bands has a local peak of 43 at 2.8 eV. For light polarised along c, the ε₂ of the transitions between bands is already over 1 at 0.3 eV, the lowest energy that is looked at, so no onset is given. A clear window, in which it stays under 1 just above the plasmon, is looked for only where the plasmon lies under 5 eV.", "The absorption of a small sphere of it in water has no strong, clear peak between 0.5 and 5 eV, but rises to 30 μm² per μm³ by 5 eV. The sphere's plasmon needs ε₁ near −3.5 and a small ε₂.", "From 1.37 eV to 1.87 eV, ε₁ is negative for one polarisation and positive for another. But to count as hyperbolic it has to be larger in size than ε₂ in both, and no such range is 0.05 eV wide. Within that stretch it comes nearest at 1.51 eV, where ε is 5.8 + 34i across c and −6.4 + 38i along c."]}, "run_times": {"this_property": ["r²SCAN single point with independent-particle optics (9 atoms, 576 k-points, 143 bands, k·p interpolation between the k-points): 97 s on 4 vCPUs (Intel Xeon)."]}}